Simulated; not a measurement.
{"material": "amorphous In₈₀Hf₂₀ oxide", "nominal_atomic_percent": {"Hf": 7.69, "In": 30.77, "O": 61.54}, "how_its_cells_were_made": "The learned potential PET-MAD-S 1.6 cooled 6 melts of about 98 atoms (starting temperature 3300 to 4400 K) at 74 to 290 K/ps, with its pressure corrected to DFT's, to 45% of their starting temperature, and then to 300 K in a few ps. VASP, in r²SCAN+rVV10 without spin, then relaxed each glass's atoms and volume at 0 K. Springs kept the hot anions from pairing. So fast a quench leaves more disorder than a real glass has, and the composition may really crystallise or unmix.", "cell": "Number 6 of 6. One cell's values scatter about the glass's.", "atoms_in_the_cell": {"Hf": 7, "In": 30, "O": 59}, "structure": {"method": "A learned potential's quench, last relaxed in r²SCAN+rVV10 by our DFT code.", "cubic_cell_side_angstrom": 10.838, "positions_angstrom": {"Hf": [[1.03, 6.66, 9.43], [1.21, 3.87, 6.6], [2.7, 1.6, 3.82], [0.69, 6.17, 4.25], [4.64, 0.35, 8.74], [5.75, 3.94, 3.25], [4.76, 2.99, 6.37]], "In": [[0.3, 7.73, 1.42], [5.62, 0.17, 5.2], [9.94, 7.15, 6.76], [8.4, 8.76, 4.56], [5.74, 7.45, 2.34], [0.01, 10.75, 2.61], [4.97, 8.07, 9.93], [2.93, 8.02, 7.28], [6.12, 3.6, 10.14], [3.44, 2.68, 0.59], [9.28, 4.18, 9.12], [3.87, 6.11, 4.83], [8.58, 5.1, 1.75], [3.13, 5.99, 1.25], [7.87, 1.97, 7.43], [8.37, 1.59, 3.79], [6.42, 5.83, 7.0], [3.6, 5.02, 8.6], [5.65, 0.72, 1.5], [8.65, 4.43, 5.36], [10.51, 9.61, 8.9], [8.04, 9.23, 1.0], [1.08, 1.58, 9.12], [8.13, 6.97, 9.95], [2.89, 9.97, 0.44], [9.09, 1.62, 0.26], [2.74, 9.02, 3.79], [0.56, 3.72, 1.48], [7.32, 9.26, 7.79], [10.82, 0.69, 5.74]], "O": [[3.85, 10.75, 4.23], [4.34, 1.05, 6.88], [5.62, 4.7, 5.27], [6.51, 2.07, 5.91], [10.57, 0.44, 10.31], [0.91, 8.5, 10.37], [0.84, 8.03, 7.81], [4.52, 7.86, 3.94], [2.19, 7.7, 5.33], [3.54, 0.86, 1.73], [8.6, 9.05, 9.73], [9.8, 9.16, 2.04], [4.1, 4.66, 10.66], [9.31, 6.83, 0.88], [8.01, 2.46, 9.46], [6.73, 5.61, 2.51], [4.43, 9.2, 8.14], [0.51, 0.22, 7.62], [4.26, 2.72, 4.41], [1.58, 2.93, 10.6], [1.32, 0.01, 4.21], [4.21, 5.21, 2.86], [1.21, 5.71, 0.4], [5.65, 2.94, 1.46], [10.53, 5.19, 5.92], [2.12, 4.98, 5.07], [6.8, 9.44, 5.77], [3.96, 7.89, 1.02], [9.4, 10.67, 4.37], [6.6, 7.35, 8.48], [7.57, 5.02, 10.38], [10.0, 1.77, 2.27], [9.26, 9.09, 7.08], [10.45, 5.02, 2.96], [7.89, 3.66, 3.56], [1.76, 6.94, 2.74], [7.62, 0.42, 0.97], [3.01, 3.32, 7.4], [3.14, 7.03, 9.33], [1.59, 5.38, 8.01], [5.49, 4.14, 8.08], [2.23, 3.02, 2.44], [4.83, 2.0, 9.92], [7.17, 8.85, 2.89], [10.78, 3.09, 8.07], [8.03, 4.22, 7.34], [6.41, 1.07, 3.44], [1.41, 2.29, 5.32], [4.99, 10.14, 10.69], [1.68, 9.51, 2.0], [9.86, 6.24, 8.83], [6.6, 7.76, 0.39], [9.24, 2.2, 5.73], [2.69, 0.27, 9.53], [4.28, 6.38, 6.91], [8.03, 6.53, 5.81], [10.22, 7.65, 4.64], [9.62, 3.71, 0.42], [6.69, 0.32, 8.26]]}}, "density": {"method": "The volume that VASP's r²SCAN+rVV10 gave after the learned potential's quench.", "known_error": "It was 4% from the measured density (root mean square) in 45 oxide glasses and dense films.", "g_per_cm3": 7.35}, "thermal_conductivity": {"method": "Calculated by the harmonic theory of Allen and Feldman, in r²SCAN+rVV10 without spin, by our plane-wave PAW DFT code. That relaxed the cell's atoms again at its volume, to 0.003 eV/Å, and found its force constants by perturbation theory, at 500 eV and Γ. They were interpolated to 4×4×4 wavevectors, with the long-ranged forces of the Born charges. A mode's diffusivity sums its couplings to the others by the heat flux, and we gave that sum's delta function a Gaussian's standard deviation of 1 meV, which is four spacings of the lower half of the modes. The modes have Bose–Einstein statistics, and the structure is frozen at every temperature. Anharmonicity, the long free paths of sound waves, any electrons' heat and a film's interfaces are left out.", "known_error": "It usually reads low, and it failed its check on films. For about 55 bulk oxide glasses at room temperature, it gave a median 0.8 of the measured value, and 0.65 to 1.1 for eight in ten. About a quarter of those were measured as diffusivities, which we multiplied by our own heat capacities. For 19 oxide and nitride films the median was 0.8 too, but that range was 0.5 to 1.6, and it predicted the changes between one laboratory's films no better than assuming none. In–Zn and In–Ga–Zn oxides read 0.45 to 0.75, and no oxide of Hf or Zr could be checked. Other temperatures are nearly unchecked, and the cold values can be much lower still, as Si₃N₄'s was at 100 K.", "at_300_k_w_per_m_k": 0.758, "along_x_y_and_z_at_300_k_w_per_m_k": [0.778, 0.729, 0.767], "by_temperature_w_per_m_k": {"100 K": 0.418, "150 K": 0.553, "200 K": 0.648, "250 K": 0.713, "300 K": 0.758, "400 K": 0.812, "500 K": 0.842, "600 K": 0.859}}, "dielectric_response": {"method": "Perturbation theory in r²SCAN+rVV10 by our DFT code, on a shifted 2×2×2 mesh, with the ions' part from the harmonic modes at Γ. One soft mode can dominate that part in a cell.", "known_error": "These weren't themselves checked against measurements. In 356 oxide cells both constants were a median 2% above those of a method in VASP, whose static constant erred by about 25% against measured oxides. That one was 1.6 to 1.8 times too high for five of nine films with much La or Zr, and only 0.4 to 0.6 of the four highest measured constants, those of Nb₂O₅, SrTa₂O₆, LaLuO₃ and a bismuth borate.", "electronic_dielectric_constant": 4.42, "static_dielectric_constant": 17.1, "mean_born_charges_e": {"Hf": 5.05, "In": 3.28, "O": -2.27}}, "notes_on_the_results": {"remarks": ["2 of the 6 melts showed Bragg peaks at first, and ended amorphous only when cooled again, faster."]}, "run_times": ["r²SCAN+rVV10 relaxation, perturbation theory with a field and Allen–Feldman sums in our DFT code (96 atoms): 715 s on 16 vCPUs (AMD EPYC)."]}